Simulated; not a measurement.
{"formula": "SrCaAs2", "space_group": "P-62m", "property": "spin–orbit splittings at the band edges", "method": {"name": "r²SCAN with spin–orbit coupling", "program": "dft", "known_error": "In our tests on 11 semiconductors with no atom heavier than tellurium, r²SCAN's split-off energies were typically 5% under the measured ones (in Carrier and Wei, arXiv:cond-mat/0403409), while its gaps are usually too narrow, and its spin splittings have had only one test against measurement (Sakano et al., arXiv:1205.3005)."}, "notes": ["The bands, and so the gap, were made self-consistent with spin–orbit coupling, with no atom moved."], "caution": "The crystal's structure or ground state is in some doubt; see the notes after the results.", "values": {"r²SCAN_gap_without_the_coupling_eV": 0.35, "r²SCAN_gap_with_the_coupling_eV": 0.27, "valence_top_at": "Γ", "conduction_bottom_at": "A", "valence_spin_splitting_meV": 0, "valence_spin_splitting_coefficient_α_eV_Å": "under 0.05", "conduction_spin_splitting_meV": 0, "conduction_spin_splitting_coefficient_α_eV_Å": "under 0.05"}, "structure": {"cell": {"a": 8.027, "c": 6.083}, "sites": [["Sr", "3f", 0.3544, 0, 0], ["Ca", "3g", 0.6856, 0, 0.5], ["As", "2e", 0, 0, 0.2118], ["As", "4h", "1/3", "2/3", 0.2946]], "relaxed_in": "r²SCAN+rVV10", "starting_structure": "a calculated one, made by putting other elements into a structure from the Materials Project or the Crystallography Open Database and relaxing it with the learned potential PET-OMat"}, "ground_state": {"method": "r²SCAN+rVV10", "program": "dft", "energy_above_hull_meV_per_atom": 9, "magnetic_order": "none"}, "notes_on_the_results": {"notes": ["Without the coupling, neither edge is a threefold level that lies clear of the other bands, so no split-off energy is given.", "Spins at the valence edge: the band's two branches lie within 1 meV of each other. Near Γ they have no splitting that is linear in k, or one with a coefficient under 0.05 eV Å. The fit gives about 0.012, which is too small to be resolved here.", "Spins at the conduction edge: the band's two branches lie within 1 meV of each other. Near A they have no splitting that is linear in k, or one with a coefficient under 0.05 eV Å.", "The remaining notes are on the crystal's structure and ground state.", "The crystal lies 9 meV per atom above another structure of this formula, one from our own calculations in space group P6_3/mmc.", "In r²SCAN+rVV10, a gap as narrow as this crystal's is often half the real one, or less."]}, "run_times": {"this_property": ["r²SCAN single point, 2 runs (12 atoms): 14 s (36 k-points) and 25 s (150 k-points) on 4 vCPUs (AMD EPYC).", "r²SCAN single point with band energies (12 atoms, 80 k-points, bands at 64 k-points): 14 s on 16 vCPUs (AMD EPYC).", "r²SCAN single point with band energies, 2 runs (12 atoms, 80 k-points): 29 s (bands at 22 k-points) and 29 s (bands at 21 k-points) on 4 vCPUs (AMD EPYC).", "r²SCAN+SOC single point with band energies (12 atoms, 80 k-points, with a search for the band edges over many further k-points): 48 s on 16 vCPUs (AMD EPYC).", "Together these used 23 vCPU-minutes."]}}